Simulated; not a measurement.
{"material": "amorphous Mo₅₂Ta₃₆B₁₂", "family": "amorphous metals", "design": {"base": "Mo", "second": "Ta", "second_percent": 36, "third": "B", "third_percent": 12, "fourth": null, "fourth_percent": 0}, "nominal_atomic_percent": {"B": 12.0, "Mo": 52.0, "Ta": 36.0}, "method": "One cell of this glass, which learned potentials quenched from the melt and DFT then relaxed. One cell's values scatter about the glass's. So fast a quench leaves more disorder than a real glass has, and the composition may really crystallise or unmix. VASP then calculated the cells in r²SCAN at one k-point, without spin. A cell counts as relaxed if no force is over 0.15 eV/Å. For the moduli, our DFT code relaxed the atoms of this cell further, to a tolerance of 0.01 eV/Å, in r²SCAN at one k-point, at VASP's volume and with spin treated as in VASP. No atom moved by more than 0.04 Å. Our DFT code then relaxed the atoms again under each of six strains, at ±1%. A cell gives no moduli if an atom then moves by over 0.15 Å. One k-point is coarse for a metal, so a finer mesh could move the moduli either way. The moduli are Voigt's averages, an upper bound. Neighbours are counted within the mean of their solid-angle shells (but within 0.4 Å of the sum of their covalent radii for a pair of B or P with B, Si, P or Ge), and their means are over the atoms. The mean bond length averages each kind of bond's median. The formation energy is from the elements' crystals and molecules, whose runs had their own cutoff and k-meshes, with no correction.", "check_against_measurements": {"summary": "Against measurements on amorphous metals, this method's mean error, and its root-mean-square error in a change, were: density 3% high and 9% (31 cases); Young's modulus 9% low and 17% (58 cases, and 2 with no value). Over amorphous materials of all sorts, they were 1% high and 2% for 50 bond lengths, and 1% high and 13% for 53 coordination numbers. No formation energy or thermal conductivity was compared. Magnetisations were compared almost only for alloys rich in Fe, Co and Ni. The spins start parallel, so a dilute alloy can keep a moment here and really be no ferromagnet, as Co₄₅Y₅₅ did, with 0.12 T. Moduli for which DFT relaxed the atoms under strain, as here, weren't compared with measurements. In those that were, a learned potential proposed how the atoms shift, which relaxes them less fully, and so gives stiffer values. So this record's method is probably further below measured moduli, on average, than that comparison shows.", "properties": {"density": {"bar": "missed, with an error in a change of 9%, against a bar of 5.5% and 80% for predicting no change", "least_change_taken_as_resolved": "10%"}, "Young's modulus": {"bar": "unchecked", "least_change_taken_as_resolved": "22%"}}}, "atoms_in_the_cell": {"B": 12, "Mo": 52, "Ta": 36}, "density_g_per_cm3": 12.247, "youngs_modulus_gpa": 149.963, "mean_coordination": 12.54, "mean_bond_length_angstrom": 2.859, "formation_energy_ev_per_atom": 0.072, "bulk_modulus_gpa": 223.052, "shear_modulus_gpa": 54.024, "failures": [], "structure_from_the_learned_potential": {"cubic_cell_side_angstrom": 11.652, "positions_angstrom": {"B": [[7.492, 4.042, 0.706], [3.717, 5.724, 8.851], [1.817, 2.109, 2.933], [6.46, 10.536, 2.137], [0.304, 8.751, 3.912], [2.404, 11.102, 0.979], [11.606, 5.558, 4.799], [5.766, 0.185, 8.161], [7.59, 2.043, 4.604], [1.253, 10.845, 9.276], [6.81, 5.276, 4.726], [3.708, 9.082, 5.511]], "Mo": [[3.626, 0.971, 11.502], [3.492, 7.888, 3.567], [2.035, 2.931, 0.468], [7.077, 3.461, 6.186], [9.627, 9.019, 10.939], [1.961, 9.191, 1.963], [4.236, 7.806, 9.265], [3.134, 0.425, 2.936], [8.046, 6.355, 9.579], [0.431, 3.712, 3.174], [2.305, 5.472, 10.556], [9.327, 4.366, 10.953], [10.372, 10.64, 3.948], [2.73, 2.652, 5.083], [4.565, 10.286, 1.035], [4.191, 7.718, 0.408], [3.546, 0.169, 5.966], [5.109, 5.745, 10.646], [7.84, 6.637, 3.369], [1.259, 7.421, 5.585], [5.121, 10.214, 9.857], [0.56, 0.312, 2.229], [10.985, 6.149, 6.979], [11.071, 9.177, 1.896], [9.402, 2.013, 5.751], [0.374, 10.775, 11.494], [5.966, 1.171, 10.21], [7.988, 6.356, 6.419], [6.616, 7.849, 8.164], [1.958, 2.089, 7.484], [11.342, 9.337, 6.164], [10.844, 1.774, 7.845], [9.881, 2.089, 3.184], [3.809, 3.253, 2.691], [3.459, 0.301, 8.818], [0.088, 3.69, 6.116], [4.782, 4.418, 5.307], [5.62, 5.294, 7.906], [9.414, 8.302, 7.752], [6.811, 0.332, 6.097], [3.608, 3.232, 9.704], [1.052, 1.307, 9.967], [5.804, 7.522, 5.139], [9.64, 6.974, 0.709], [5.22, 3.515, 0.514], [7.846, 1.455, 8.176], [9.854, 11.5, 1.112], [0.818, 11.45, 7.314], [7.066, 6.024, 0.694], [0.093, 8.972, 9.015], [9.43, 1.897, 10.108], [5.612, 0.994, 1.742]], "Ta": [[0.112, 4.968, 0.47], [0.334, 3.868, 9.345], [8.526, 9.157, 2.172], [10.277, 11.136, 9.421], [2.572, 4.536, 7.311], [1.888, 10.23, 4.588], [7.815, 9.286, 5.434], [2.404, 5.338, 4.383], [1.643, 6.933, 8.517], [7.859, 0.234, 3.289], [9.217, 4.214, 7.98], [6.944, 3.554, 2.992], [8.01, 1.993, 0.723], [4.953, 2.332, 7.459], [5.151, 5.711, 2.877], [9.324, 4.645, 4.865], [5.309, 1.761, 4.464], [7.597, 10.389, 8.634], [6.78, 8.347, 11.107], [7.463, 10.968, 0.086], [5.157, 10.456, 4.085], [2.564, 9.493, 7.646], [5.974, 8.329, 2.373], [0.524, 1.105, 4.906], [9.543, 11.209, 6.548], [10.033, 7.589, 4.522], [10.989, 2.281, 0.545], [10.725, 6.482, 9.754], [6.836, 3.682, 9.893], [2.652, 5.628, 1.547], [9.439, 4.567, 2.013], [2.602, 9.702, 10.653], [0.338, 6.677, 2.776], [0.837, 7.693, 11.596], [5.281, 9.781, 7.027], [3.823, 6.944, 6.679]]}}, "structure_relaxed_by_dft": {"cubic_cell_side_angstrom": 11.641, "positions_angstrom": {"B": [[7.284, 4.343, 0.184], [3.845, 5.628, 8.925], [1.807, 2.12, 2.952], [6.399, 10.606, 2.086], [0.281, 8.741, 3.933], [2.42, 10.967, 0.962], [11.598, 5.601, 4.821], [5.746, 0.21, 8.148], [7.566, 2.037, 4.527], [1.278, 10.845, 9.292], [6.884, 5.306, 4.775], [3.696, 8.995, 5.48]], "Mo": [[3.354, 0.947, 11.458], [3.442, 7.835, 3.536], [2.028, 2.908, 0.632], [7.139, 3.431, 6.141], [9.582, 9.02, 10.851], [1.908, 9.141, 2.001], [4.302, 7.77, 9.313], [3.135, 0.409, 2.865], [7.96, 6.201, 9.805], [0.385, 3.724, 3.148], [2.378, 5.474, 10.6], [9.365, 4.221, 10.797], [10.37, 10.681, 3.938], [2.711, 2.645, 5.05], [4.551, 10.158, 1.012], [4.233, 7.62, 0.473], [3.569, 0.114, 5.953], [5.409, 5.677, 10.626], [8.026, 6.611, 3.405], [1.324, 7.465, 5.605], [5.076, 10.176, 9.881], [0.591, 0.322, 2.19], [11.137, 6.071, 7.008], [11.04, 9.203, 1.906], [9.434, 2.028, 5.626], [0.399, 10.828, 11.467], [5.888, 1.116, 10.267], [8.052, 6.347, 6.523], [6.658, 7.855, 8.263], [1.972, 2.059, 7.478], [11.31, 9.392, 6.226], [10.831, 1.801, 7.817], [9.845, 2.129, 3.084], [3.778, 3.277, 2.733], [3.44, 0.249, 8.813], [0.169, 3.689, 6.106], [4.808, 4.397, 5.352], [5.699, 5.26, 7.83], [9.37, 8.383, 7.751], [6.791, 0.347, 6.058], [3.76, 3.304, 9.69], [1.084, 1.353, 9.914], [5.875, 7.526, 5.236], [9.577, 6.947, 0.591], [5.134, 3.528, 0.527], [7.856, 1.469, 8.116], [9.846, 11.54, 1.105], [0.821, 11.455, 7.307], [6.899, 6.232, 1.161], [0.157, 8.925, 9.032], [9.417, 1.773, 10.08], [5.531, 1.056, 1.685]], "Ta": [[0.095, 4.969, 0.452], [0.403, 3.927, 9.328], [8.545, 9.15, 2.167], [10.33, 11.066, 9.281], [2.604, 4.51, 7.344], [1.891, 10.221, 4.568], [7.754, 9.273, 5.44], [2.322, 5.325, 4.474], [1.726, 6.921, 8.586], [7.839, 0.218, 3.249], [9.303, 4.201, 7.863], [6.921, 3.625, 2.976], [7.882, 2.147, 0.631], [4.898, 2.306, 7.402], [5.05, 5.78, 3.06], [9.438, 4.641, 4.783], [5.276, 1.768, 4.439], [7.555, 10.367, 8.674], [6.845, 8.395, 11.144], [7.484, 11.031, 0.097], [5.125, 10.445, 4.091], [2.545, 9.484, 7.575], [6.038, 8.367, 2.529], [0.493, 1.048, 4.851], [9.436, 11.22, 6.485], [10.077, 7.611, 4.806], [11.012, 2.284, 0.475], [10.621, 6.466, 9.662], [6.826, 3.511, 9.607], [2.552, 5.664, 1.627], [9.352, 4.513, 1.841], [2.577, 9.525, 10.615], [0.003, 6.63, 2.752], [0.751, 7.681, 11.621], [5.26, 9.763, 7.054], [3.875, 6.947, 6.719]]}}, "run_times": ["tight r²SCAN relaxation in our DFT code, 6 runs (100 atoms): 38 to 122 s each on 16 vCPUs (AMD EPYC, Intel Xeon).", "r²SCAN relaxations in our DFT code at a strain of each sign, 28 runs (100 atoms): 78 to 357 s each on 16 vCPUs (AMD EPYC, Intel Xeon)."]}